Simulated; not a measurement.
{"formula": "Ti6Ir5Pd", "space_group": "C2/m", "property": "electric field gradients and quadrupole couplings", "method": {"name": "r²SCAN", "program": "our DFT code", "known_error": "These runs use our DFT code's usual PAW data, as the ground state did."}, "notes": ["The gradients are for atoms at rest. Vzz is the tensor's principal value of largest size. A coupling is the size of eQVzz/h, for the isotope's tabulated quadrupole moment Q (Stone, IAEA, INDC(NDS)-0833, 2021). A site's number counts its element's sites in the structure's order.", "Spin–orbit coupling is left out, which can move the gradients at and beside Ir. In our tests it moved some heavy elements' by next to nothing, and Bi's in Bi₂Se₃ by over half.", "The gradients are those of the magnetic state, whose order, uneven filling of the orbitals or slight distortion can give a site a gradient or an asymmetry that the structure's symmetry forbids. Where it makes a site's atoms differ, the largest is given. An NQR line leaves out the hyperfine field of that order, which would split it.", "The remaining notes are on the crystal's structure and ground state.", "r²SCAN can give a metal moments that are too large, or that the real one lacks, and can choose the wrong order."], "caution": "Some of these results are doubtful; see the notes after them.", "structure": {"cell": {"a": 13.536, "b": 5.913, "c": 4.538, "beta": 99.25}, "sites": [["Ti", "4g", 0, 0.2447, 0], ["Ti", "8j", 0.1637, 0.247, 0.6995], ["Ir", "2c", 0, 0, 0.5], ["Ir", "4i", 0.1741, 0, 0.2077], ["Ir", "4i", 0.3291, 0, 0.799], ["Pd", "2d", 0, 0.5, 0.5]], "relaxed_in": "r²SCAN", "starting_structure": "a calculated one from the Alexandria database"}, "values": {"sites": {"Ti1": {"Vzz_1e21_V_per_m2": -1.49, "asymmetry": 0.06, "isotope": "49Ti", "quadrupole_coupling_size_MHz": 8.91, "highest_NQR_line_MHz": 1.91}, "Ti2": {"Vzz_1e21_V_per_m2": 0.97, "asymmetry": 0.43, "isotope": "49Ti", "quadrupole_coupling_size_MHz": 5.78, "highest_NQR_line_MHz": 1.22}, "Ir1": {"Vzz_1e21_V_per_m2": -13.7, "asymmetry": 0.07, "Vzz_axis": "towards a neighbouring Ir", "isotope": "191Ir", "quadrupole_coupling_size_MHz": 269, "highest_NQR_line_MHz": 135}, "Ir2": {"Vzz_1e21_V_per_m2": 2.03, "asymmetry": 0.66, "Vzz_axis": "along b", "isotope": "191Ir", "quadrupole_coupling_size_MHz": 40.0, "highest_NQR_line_MHz": 21.4}, "Ir3": {"Vzz_1e21_V_per_m2": 1.3, "asymmetry": 0.18, "Vzz_axis": "at 71° to its shortest bond (to Ti)", "isotope": "191Ir", "quadrupole_coupling_size_MHz": 25.6, "highest_NQR_line_MHz": 12.9}, "Pd": {"Vzz_1e21_V_per_m2": 6.77, "asymmetry": 0.61, "isotope": "105Pd", "quadrupole_coupling_size_MHz": 108, "highest_NQR_line_MHz": 30.5}}}, "ground_state": {"method": "r²SCAN", "program": "our DFT code", "energy_above_hull_meV_per_atom": 18, "magnetic_order": "antiferromagnetic"}, "notes_on_the_results": {"notes": ["At Ir2, a coarser mesh of k-points changes the gradient by 8%.", "At Ir3, a coarser mesh of k-points changes the gradient by 11%.", "By Löwdin's projections in our DFT code, Ir1's d orbitals hold 8.05 electrons, and dxy + dx²−y² − (dxz + dyz)/2 − dz² is +0.05, with z along the axis of Vzz; Ir2's d orbitals hold 7.98 electrons, and dxy + dx²−y² − (dxz + dyz)/2 − dz² is +0.04, with z along the axis of Vzz; Ir3's d orbitals hold 7.99 electrons, and dxy + dx²−y² − (dxz + dyz)/2 − dz² is 0.00, with z along the axis of Vzz. These counts move charge from anions to cations, so they compare only between sites with like neighbours, and to about 0.03 electron. A positive imbalance makes Vzz more positive, but uneven p orbitals, which aren't counted, often outweigh it.", "The gradient at Pd is what is left of large parts that cancel. In our repeats of gradients over 0.3 × 10²¹ V/m² that passed our other checks, our DFT code's and VASP's sizes differed by over a quarter at 3 of 36 sites of Pd.", "The gradient at Ir1, Ir2 and Ir3 is less sure than the known error says.", "At Ti1, Ti2 and Pd, a coarser mesh of k-points may change the gradient by up to a quarter, or by 0.04 × 10²¹ V/m² where it is small."]}, "run_times": {"this_property": ["Our DFT code, r²SCAN single point with electric field gradients (24 atoms, 525 k-points, spin-polarised): 7.6 min on 16 vCPUs (Intel Xeon).", "Our DFT code, r²SCAN single point with electric field gradients on a coarser k-mesh as a check (24 atoms, 288 k-points, spin-polarised): 4.8 min on 16 vCPUs (Intel Xeon).", "Our DFT code, r²SCAN single point (24 atoms, 288 k-points, spin-polarised): 1.7 min on 16 vCPUs (AMD EPYC).", "Together these used 3.8 vCPU-hours."]}}